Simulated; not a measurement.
{"formula": "Sr2Zn4Ge3Si", "space_group": "P-4m2", "property": "orbital make-up of the electronic states", "method": {"name": "r²SCAN, with Löwdin's projections of the states", "program": "our DFT code", "known_error": "In our tests on 61 crystals, our DFT code and VASP agreed within 0.05 eV on a centre and 1 point on a share nine times in ten, but another choice of orbitals often changes a share by 10 to 60% of itself, and typically moves a centre by 0.1 eV, or by 0.3 for an early metal's d and 0.7 for a metal's p."}, "notes": ["Our DFT code projects the states on free atoms' orbitals, made orthogonal by Löwdin's method, and our own script averages over energy, so counts and shares are approximate.", "A shell's centre is the mean energy of the middle 80% of its filled states, over all its element's atoms, and its marks are the means around their 10% and 90% points. Its count includes its share of the bonds, so a formally empty shell has one too.", "In our tests against measurement (in arXiv:1505.05245 and arXiv:2007.11150), r²SCAN put the d states of Zn and Cd 1.6 to 3.2 eV too high.", "Energies are from the Fermi level, and states are counted down to −17 eV. A shell may have gaps between its marks, so its centre is a mean and needn't be a level. Weight in a distant band can pull a mark far out, and the centre too.", "Densities of states are of both spins, and are converged to about 5%, except beside narrow peaks and in dips. Those at the Fermi level are averaged over about 0.1 eV, so beside a steep edge they take in its tail.", "The rest of the states lies in shells that aren't named, such as most elements' outer s, or in no orbital, as between the atoms. Most metals' empty p shells aren't projected on, so their neighbours' counts and shares take in part of that weight.", "The empty d shell of Sr is projected on for the shares, and not for the counts.", "The d shell of Sr is wide enough to take in part of the neighbours' states, so its weight at the Fermi level can be too high."], "structure": {"cell": {"a": 4.324, "c": 10.63}, "sites": [["Sr", "2g", 0, 0.5, 0.2505], ["Zn", "1a", 0, 0, 0], ["Zn", "1b", 0.5, 0.5, 0], ["Zn", "2g", 0, 0.5, 0.6304], ["Ge", "1c", 0.5, 0.5, 0.5], ["Ge", "2g", 0, 0.5, 0.8652], ["Si", "1d", 0, 0, 0.5]], "relaxed_in": "r²SCAN", "starting_structure": "a calculated one from the Alexandria database"}, "values": {"filled_shells": {"Zn 3d": {"electrons_per_atom": 10.0, "centre_eV": -7.81, "lower_mark_eV": -8.1, "upper_mark_eV": -7.4}, "Ge 4s": {"electrons_per_atom": 1.7, "centre_eV": -8.72, "lower_mark_eV": -10.7, "upper_mark_eV": -3.7}, "Ge 4p": {"electrons_per_atom": 3.9, "centre_eV": -2.88, "lower_mark_eV": -6.5, "upper_mark_eV": -0.8}, "Si 3p": {"electrons_per_atom": 3.4, "centre_eV": -3.17, "lower_mark_eV": -7.7, "upper_mark_eV": -0.9}}, "states_at_the_fermi_level_per_eV_per_atom": 0.2, "mean_states_per_eV_per_atom_in_ranges_from_the_fermi_level": {"−1.5 to 0 eV": 0.3, "−0.3 to 0 eV": 0.18, "0 to 0.3 eV": 0.18, "0 to 1.5 eV": 0.23}, "shares_at_the_fermi_level_percent": {"Ge 4p": 50, "Si 3p": 15, "Sr 4d": 14, "Ge 4s": 4, "Zn 3d": 2, "the rest": 15}, "states_at_the_fermi_level_per_eV_per_atom_of_its_element": {"Sr 4d": 0.14, "Zn 3d": 0.012, "Ge 4s": 0.024, "Ge 4p": 0.34, "Si 3p": 0.31}}, "ground_state": {"method": "r²SCAN", "program": "our DFT code", "energy_above_hull_meV_per_atom": 20, "magnetic_order": "none"}, "notes_on_the_results": {"notes": ["Within 1.5 eV of the Fermi level the density of states, per eV and atom and averaged over about 0.1 eV, is highest (0.52) at the upper end of that range. Within 1.5 eV of the Fermi level it is lowest (0.12) at +0.80 eV."]}, "run_times": {"this_property": ["Our DFT code, r²SCAN single point with density of states, 2 runs (10 atoms, 256 k-points, 1,575-point k-mesh for the density of states): 25 to 27 s each on 16 vCPUs (AMD EPYC).", "Of these, the runs added for the analysis of the shells (methods run: r²SCAN) used 7.2 vCPU-minutes.", "Of these, the runs added for the analysis of the Fermi level (methods run: r²SCAN) used 6.7 vCPU-minutes.", "A calculation may also rest on runs that weren't added for it."]}}